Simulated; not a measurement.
{"formula": "NaGdGeO4", "space_group": "Pnma", "property": "lattice thermal conductivity", "of": {"temperature_K": 600}, "method": {"name": "the phonons' Boltzmann equation with three-phonon, four-phonon and isotope scattering but none by spins, and wave-like tunnelling between branches, on forces from r²SCAN", "program": "The DFT code, phono3py 4.13 and FourPhonon 1.3, with our own scripts for the force constants", "known_error": "In our test of r²SCAN near 300 K on 7 crystals with such strongly damped phonons, it was typically a factor of 1.4 from the measured value, and mostly too low. None of those was a metal or a magnet, or held hydrogen."}, "notes": ["The crystal is taken as perfectly ordered, and any mixing of its elements on one kind of site, as in a solid solution, would usually lower the conductivity, and greatly if their masses differ widely.", "The conductivity is a mean over directions, for the perfect lattice as it is at 0 K, whether or not that survives to this temperature.", "The force constants were fitted to the forces in 50 randomly displaced supercells, with Born charges found by perturbation theory with PBEsol, on the crystal as relaxed in that.", "The forces are those of the antiferromagnetic state that was calculated, at 0 K. Heat that the spins carry is left out, and so is their scattering of phonons. That scattering would lower the lattice's part, above all where the spins are disordered. In our test at 300 K, MnF₂, MnO and MnTe, and NiO and Fe₂O₃ with a U, came out at 0.7 to 1.4 times their measured conductivities, but Cr₂O₃ at 3.4 times.", "The strongest bonds set the cubic forces' share, which says little of a loosely held atom.", "The carriers' medians are weighted by the heat that each mode carries, and that of the free path needn't be the product of the other two. These medians follow whichever modes still carry the heat, so more scattering can raise them.", "Branches are counted from the lowest at each wavevector.", "The phonons' mesh has 189 wavevectors, and a listed mode's share of the heat is that of all its equivalent wavevectors together. The modes nearest Γ also stand for the longer waves that the mesh misses, so their shares, and those of the lowest frequencies, depend on the mesh.", "Tunnelling between branches is in the conductivity, and is left out of the shares of the heat and of the medians.", "The heat capacity and the diffusivity too are the vibrations' alone.", "Wavevectors q are in the reciprocal axes of the conventional cell.", "The remaining notes are on the crystal's structure and ground state.", "The gap in r²SCAN is typically 20 to 30% too narrow, by our tests.", "r²SCAN can choose the wrong magnetic order, or give one to a crystal that really has none."], "caution": "Some of these results are doubtful; see the notes after them.", "values": {"conductivity_W_per_m_K": 2.1, "conductivity_by_axis_W_per_m_K": {"a": 1.8, "b": 2.5, "c": 1.9}, "isotopically_pure_conductivity_W_per_m_K": 2.1, "conductivity_in_100_nm_grains_W_per_m_K": 1.7, "conductivity_by_axis_within_one_100_nm_grain_W_per_m_K": {"a": 1.5, "b": 2.1, "c": 1.6}, "frequency_below_which_heat_is_carried_in_100_nm_grains_cm-1": {"50%": 61, "90%": 215}, "percent_of_heat_by_the_lowest_three_branches_in_100_nm_grains": 58, "lattice_thermal_diffusivity_mm2_per_s": 0.76, "isochoric_heat_capacity_MJ_per_m3_K": 2.71, "heat_carriers": {"median_free_path_nm": 13, "median_speed_km_per_s": 2.5, "median_lifetime_ps": 5.0, "percent_of_heat_capacity_that_carries_half_the_heat": 0.76}, "frequency_below_which_heat_is_carried_cm-1": {"50%": 51, "90%": 153}, "percent_of_heat_by_frequency_cm-1": {"0 to 50": 45, "50 to 100": 37, "100 to 150": 7, "150 to 200": 2, "200 to 250": 1, "250 to 300": 1, "300 to 350": 0, "350 to 400": 1, "400 to 450": 1, "450 to 500": 1, "over 500": 4}, "percent_of_heat_by_branch": {"1": 27, "2": 25, "3": 12, "4": 7, "5": 6, "6": 2, "7 to 84": 21}, "modes_that_carry_the_most_heat": [{"branch": 1, "at": "q = (0, 1/7, 1/9)", "equivalent_wavevectors": 4, "frequency_cm-1": 29, "speed_km_per_s": 2.8, "lifetime_ps": 31, "percent_of_heat": 4.6}, {"branch": 3, "at": "q = (0, 1/7, 0)", "equivalent_wavevectors": 2, "frequency_cm-1": 38, "speed_km_per_s": 5.0, "lifetime_ps": 15, "percent_of_heat": 4.1}, {"branch": 2, "at": "q = (1/3, 0, 1/9)", "equivalent_wavevectors": 4, "frequency_cm-1": 33, "speed_km_per_s": 2.7, "lifetime_ps": 20, "percent_of_heat": 3.4}, {"branch": 1, "at": "q = (1/3, 1/7, 0)", "equivalent_wavevectors": 4, "frequency_cm-1": 33, "speed_km_per_s": 2.7, "lifetime_ps": 20, "percent_of_heat": 3.4}, {"branch": 2, "at": "q = (0, 1/7, 0)", "equivalent_wavevectors": 2, "frequency_cm-1": 21, "speed_km_per_s": 2.9, "lifetime_ps": 33, "percent_of_heat": 3.0}, {"branch": 3, "at": "q = (0, 0, 1/9)", "equivalent_wavevectors": 2, "frequency_cm-1": 36, "speed_km_per_s": 5.0, "lifetime_ps": 11, "percent_of_heat": 2.8}, {"branch": 1, "at": "q = (1/3, 1/7, 1/9)", "equivalent_wavevectors": 8, "frequency_cm-1": 38, "speed_km_per_s": 2.7, "lifetime_ps": 9.9, "percent_of_heat": 2.8}, {"branch": 2, "at": "q = (1/3, 1/7, 1/9)", "equivalent_wavevectors": 8, "frequency_cm-1": 40, "speed_km_per_s": 2.6, "lifetime_ps": 9.6, "percent_of_heat": 2.7}], "heat_capacity_weighted_anharmonic_linewidth_percent_of_frequency": 5.2, "cubic_forces_at_classical_thermal_displacements_percent_of_harmonic": 22, "four_phonon_percent_of_heat_carrying_phonons_scattering": 11, "tunnelling_percent_of_conductivity": 20}, "structure": {"cell": {"a": 11.53, "b": 6.533, "c": 5.291}, "sites": [["Na", "4a", 0, 0, 0], ["Gd", "4c", 0.2218, 0.25, 0.4998], ["Ge", "4c", 0.4047, 0.25, 0.0596], ["O", "4c", 0.0452, 0.25, 0.3179], ["O", "4c", 0.3922, 0.25, 0.7337], ["O", "8d", 0.1707, 0.5442, 0.7099]], "relaxed_in": "r²SCAN", "starting_structure": "a calculated one from the Materials Project"}, "ground_state": {"method": "r²SCAN", "program": "dft", "energy_above_hull_meV_per_atom": 0, "magnetic_order": "antiferromagnetic", "kind_of_order_is_decided_in_this_method": false}, "notes_on_the_results": {"notes": ["The conductivity would be 11% higher without four-phonon scattering, and unchanged in the relaxation-time approximation.", "Our own correction for the longest sound waves, which phono3py's mesh samples poorly, gives 12% of the conductivity.", "The grains' walls are taken to scatter every phonon. The conductivity in grains includes 0.42 W/(m K) of tunnelling, which was calculated again with the walls' scattering added to the modes' widths. The values by axis within one grain include tunnelling.", "Tunnelling isn't calculated again for the mean values without four-phonon scattering and with one isotope of each element, but is held at 0.42 W/(m K).", "By the fitted force constants, the lowest optical mode at Γ is 60 cm⁻¹, moving the atoms mostly along b, with 75% of its kinetic energy on Gd, 15% on Ge and 10% on O; and the lowest mode of the waves that double the cell, at q = (1/2, 0, 0), is 39 cm⁻¹, moving the atoms mostly along b, with 57% of its kinetic energy on Gd, 21% on Ge and 17% on O. Under 40 cm⁻¹ the fit can be off by tens of cm⁻¹, and can hide a weak instability. A mode can be low because its atoms are heavy, so these shares needn't show which atom is held most loosely.", "At 600 K its phonons are strongly damped. Heat then also shifts their frequencies, which is left out, and can change the value by a third or more.", "A separate calculation of its harmonic spectrum, by frozen waves, found no imaginary mode at its own wavevectors.", "The remaining notes are on the crystal's structure and ground state.", "The magnetic order is undecided, since the lowest states are too close to rank with confidence.", "The gap depends on the order: in r²SCAN and on the same k-points, another state, with a net moment of 3.5 μB per formula unit, has a gap that is 0.08 eV narrower."]}, "run_times": {"this_property": ["Drawing of randomly displaced supercells: 2 s on 4 vCPUs (AMD EPYC).", "r²SCAN single point, 54 runs (spin-polarised): from 14 s (84 atoms, 2 k-points) to 1.7 min (140 atoms, 6 k-points) on 16 vCPUs (AMD EPYC), summing to 35 min.", "PBEsol single point (28 atoms, 24 k-points, spin-polarised): 29 s on 4 vCPUs (AMD EPYC).", "PBEsol single point (28 atoms, 108 k-points, spin-polarised): 24 s on 16 vCPUs (AMD EPYC).", "PBEsol relaxation (28 atoms, 24 k-points, spin-polarised, 6 steps): 19 s on 16 vCPUs (AMD EPYC).", "PBEsol single point with band energies, 2 runs (28 atoms, 108 k-points, spin-polarised): 32 s (bands at 8 k-points) and 42 s (bands at 54 k-points) on 16 vCPUs (AMD EPYC).", "PBEsol DFPT permittivity and Born charges with their ground state (28 atoms, 24 k-points, further k-points of its own for the field's response, spin-polarised): 54 s on 16 vCPUs (AMD EPYC).", "phono3py and FourPhonon, phonon Boltzmann transport with three-phonon scattering and randomly sampled four-phonon processes, after a fit of force constants to given forces (28 atoms, 189 three-phonon q-points): 5.0 min on 16 vCPUs (AMD EPYC).", "Together these used 11 vCPU-hours."]}}